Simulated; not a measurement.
{"formula": "VCr2", "space_group": "Cmcm", "property": "magnetocrystalline anisotropy and orbital moments", "method": {"name": "r²SCAN with spin–orbit coupling, in the projected form, by second variation, summed by tetrahedra", "program": "dft", "known_error": "On 20 ferromagnetic metals in our tests, given their measured structures and orders, it had the measured easy direction for 16 and the anisotropy constant within a factor of two for 10, but another order can reverse its sign. r²SCAN has no unique form for spins that can tilt. On 60 random magnets with small cells, in the DFT code but with smearing, older PAW data and coarser k-meshes, the spin–orbit part in its multicollinear form, which we trust less, differed from the projected form's by a median of 21%, and had the other sign for 6. In the projected form, second variation came within 10% of self-consistent runs for 56 of the 58 of those that had both."}, "notes": ["The anisotropy is for 0 K, and includes the dipolar energy. We haven't tested the orbital moments against measurements.", "The remaining notes are on the crystal's structure and ground state.", "r²SCAN can give a metal moments that are too large, or that the real one lacks, and can choose the wrong order."], "structure": {"cell": {"a": 2.95, "b": 12.589, "c": 4.137}, "sites": [["V", "4c", 0, 0.0807, 0.25], ["Cr", "4c", 0, 0.4151, 0.25], ["Cr", "4c", 0, 0.7518, 0.25]], "relaxed_in": "r²SCAN", "starting_structure": "a calculated one from the Alexandria database"}, "values": {"anisotropy_constant_MJ_per_m3": 0.02, "anisotropy_energy_meV_per_magnetic_atom": 0.0016, "easy_axis": "b", "hard_axis": "c", "direction_is_clear_of_the_k_point_error": true, "orbital_moments_μB": {"spins along b": {"V": -0.019, "Cr1": -0.008, "Cr2": -0.012}, "spins along a": {"V": -0.017, "Cr1": -0.009, "Cr2": -0.011}}}, "ground_state": {"method": "r²SCAN", "program": "dft", "energy_above_hull_meV_per_atom": null, "magnetic_order": "antiferromagnetic"}, "notes_on_the_results": {"notes": ["In the calculated order, spins are opposed in all of the Cr1–Cr2 pairs at 2.53 Å and in all of the Cr2–Cr2 pairs at 2.54 Å. An element's sites are numbered as they come in the structure. The real crystal's pattern can be another.", "Spin–orbit coupling is added to the collinear state by second variation. In r²SCAN the spin moments within atomic spheres are V ±1.21, Cr1 ±1.86, Cr2 ±2.23 μB. The magnetic atoms are taken to be those of V, Cr1 and Cr2.", "The easiest direction is b. Spins along a cost 0.0016 meV per magnetic atom more, and along c, the hardest, 0.0133. The barrier between the first two is K = 0.0199 MJ/m³, to within about 0.0053 from the k-points and how they are summed.", "In meV per magnetic atom, the energy along a less that along b is made of +0.0012 from spin–orbit coupling in second variation with smearing, +0.0007 from removing the smearing and −0.0004 from the dipolar fields between the atoms (without a sample's shape). Half the change in each element's spin–orbit energy is V +0.0019, Cr −0.0007. That splits what two elements cause together equally between them, and would add up to the first part if second order were exact. The shares leave out what removing the smearing adds, so they are at best a rough guide to which element causes the anisotropy.", "Orbital moments are means over a site's atoms, projected on orthogonalised (Löwdin) atomic orbitals, in second variation, and positive where parallel to the atom's spin.", "The dipolar part is summed over the spin density of the run without spin–orbit coupling. It leaves out each atom's field on itself, taking an atom to be all the points that lie nearest to it. With touching spheres as the atoms, it would be −0.0003 meV per magnetic atom, in place of −0.0004.", "In its projected form, r²SCAN sees the spin density only along the direction that is being tested, so a tilt of the spins away from that direction has no exchange field.", "The finest k-mesh has 2,400 points. The directions' energies are summed on it by tetrahedra, which have no smearing but converge more slowly with the k-mesh. The density, the spin and orbital moments and the elements' shares have a Gaussian smearing of 0.1 eV. The PAW data and the cutoff, of 528 eV, are the defaults of the DFT code.", "The remaining notes are on the crystal's structure and ground state.", "The energy above the hull isn't given."]}, "run_times": {"this_property": ["r²SCAN single point (12 atoms, 300 k-points, spin-polarised): 15 s on 8 vCPUs (Intel Xeon).", "NumPy and SciPy, dipolar sum over the spin density: 3 s on 8 vCPUs (Intel Xeon).", "r²SCAN single point with force-theorem magnetic anisotropy, continued from the converged state (12 atoms, 300 k-points, 2,400-point k-mesh for the non-self-consistent bands, spin-polarised): 3.1 min on 8 vCPUs (Intel Xeon).", "Together these used 27 vCPU-minutes."]}}